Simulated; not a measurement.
{"formula": "C18H16CoN14O2", "space_group": "P-1", "property": "effective masses", "method": {"name": "r²SCAN+rVV10 without spin–orbit coupling or phonons, as the bare bands' conductivity masses, averaged over each edge's carriers at 300 K", "program": "The DFT code and BoltzTraP2 26.3.1"}, "notes": ["A carrier's mass is the harmonic mean over directions.", "The distance to the next band is the least at one k-point, among the states within 0.1 eV of the edge.", "A density-of-states mass is that of one band with both spins which would hold as many carriers.", "The moments are held in their order, which a real crystal may have lost at 300 K. Another order, even of nearly the same energy, can halve or double a heavy mass.", "Values are capped at 50 mₑ. A heavier mass is only rough, and the interpolation's noise can make it far too light.", "Coordinates of k are in the reciprocal axes of the conventional cell.", "The remaining notes are on the crystal's structure and ground state.", "Without a U, the gap in r²SCAN+rVV10 of a compound with moments on an open d shell can be several times too narrow.", "r²SCAN+rVV10 can choose the wrong magnetic order, or give one to a crystal that really has none."], "caution": "Some of these results are doubtful; see the notes after them.", "structure": {"cell": {"a": 5.679, "b": 7.476, "c": 11.624, "alpha": 90.5, "beta": 90.03, "gamma": 87.96}, "sites": [["Co", "1a", 0, 0, 0], ["C", "2i", 0.0116, 0.141, 0.7539], ["C", "2i", 0.0162, 0.6575, 0.664], ["C", "2i", 0.076, 0.2022, 0.5452], ["C", "2i", 0.1447, 0.7163, 0.4721], ["C", "2i", 0.1895, 0.6442, 0.5797], ["C", "2i", 0.1962, 0.2558, 0.3628], ["C", "2i", 0.2405, 0.6257, 0.9643], ["C", "2i", 0.339, 0.0343, 0.681], ["C", "2i", 0.4108, 0.4359, 0.8342], ["O", "2i", 0.2698, 0.1475, 0.0768], ["N", "2i", 0.1301, 0.058, 0.8353], ["N", "2i", 0.1366, 0.1286, 0.6541], ["N", "2i", 0.1975, 0.766, 1.0059], ["N", "2i", 0.2437, 0.1859, 0.4661], ["N", "2i", 0.2822, 0.4646, 0.9262], ["N", "2i", 0.3379, 0.9898, 0.7895], ["N", "2i", 0.4777, 0.6037, 0.247], ["H", "2i", 0.042, 0.6024, 0.749], ["H", "2i", 0.157, 0.7884, 0.2355], ["H", "2i", 0.2752, 0.7051, 0.4043], ["H", "2i", 0.3073, 0.2496, 0.0297], ["H", "2i", 0.3348, 0.2429, 0.2988], ["H", "2i", 0.3575, 0.577, 0.5979], ["H", "2i", 0.4161, 0.0981, 0.1111], ["H", "2i", 0.4744, 0.0016, 0.6182]], "relaxed_in": "r²SCAN+rVV10", "starting_structure": "a measured one from the Crystallography Open Database"}, "values": {"electron_mass_mₑ": "over 50", "electron_masses_by_direction_mₑ": {"at 29° from [1−11]": 37, "at 15° from [10−1]": "over 50", "at 29° from [110]": "over 50"}, "electron_density_of_states_mass_mₑ": 11, "effective_density_of_conduction_states_at_300_K_per_cm3": 9.4e+20, "conduction_bottom_at": "zone-boundary point k = (0.5, 0, −0.5)", "distance_to_the_next_conduction_band_of_its_spin_eV": 0.4, "distance_to_the_conduction_bottom_of_the_other_spin_eV": 0.44, "hole_mass_mₑ": 38, "hole_masses_by_direction_mₑ": {"at 7° from the normal to the ac plane": 15, "at 7° from a": "over 50", "at 2° from the normal to the ab plane": "over 50"}, "hole_density_of_states_mass_mₑ": 9.1, "effective_density_of_valence_states_at_300_K_per_cm3": 6.9e+20, "valence_top_at": "Γ", "distance_to_the_next_valence_band_of_its_spin_eV": 0.01, "distance_to_the_valence_top_of_the_other_spin_eV": 0.34}, "ground_state": {"method": "r²SCAN+rVV10", "program": "dft", "energy_above_hull_meV_per_atom": 248, "magnetic_order": "ferromagnetic", "kind_of_order_is_decided_in_this_method": false}, "notes_on_the_results": {"notes": ["Electrons, whose edge lies at the zone-boundary point k = (0.5, 0, −0.5): 36.7 mₑ at 29° from [1−11], 97 at 15° from [10−1] and 610 at 29° from [110], with a harmonic mean of 77. Their density-of-states mass, that of one band with both spins which would hold as many carriers as all their valleys do, is 11.2 mₑ. At the edge's own wavevector, the next band of its spin lies 0.62 eV higher. Among the states within 0.1 eV of the edge, that vertical distance falls to about 0.40 eV. The other spin's edge lies about 0.44 eV higher.", "Holes, whose edge lies at Γ: 15.3 mₑ at 7° from the normal to the ac plane, 98 at 7° from a and 290 at 2° from the normal to the ab plane, with a harmonic mean of 37.8. Their density-of-states mass, that of one band with both spins which would hold as many carriers as all their valleys do, is 9.12 mₑ. At the edge's own wavevector, the next band of its spin lies 0.13 eV lower. Among the states within 0.1 eV of the edge, that vertical distance falls to about 0.01 eV. The other spin's edge lies about 0.34 eV lower.", "HSE06 puts the conduction bottom at zone-boundary point k = (0.5, 0.5, 0), so the electrons' masses may differ from these.", "HSE06 puts the valence top at zone-boundary point k = (0.5, 0, 0), so the holes' masses may differ from these.", "The gap of these bands, 1.75 eV, is well under HSE06's, 3.85, but HSE06 can overstate the gaps of such compounds, so either may be the nearer.", "The remaining notes are on the crystal's structure and ground state.", "Its volume ends 6% smaller than in the measured structure from which it began. The calculation leaves out thermal and zero-point expansion.", "The magnetic order is undecided, since the lowest states are too close to rank with confidence."], "on_the_method": {"known_error": "We have no test on magnets or on crystals of molecules or on bands as narrow as its electrons' and holes', whose masses depend strongly on the functional, and whose real carriers often hop as small polarons."}}, "run_times": {"this_property": ["r²SCAN+rVV10 single point with band energies, 4 runs (51 atoms, 96 k-points, spin-polarised): from 60 s (bands at 55 k-points) to 2.3 min (bands at 320 k-points) on 16 vCPUs (AMD EPYC), summing to 6.5 min.", "BoltzTraP2, band interpolation and Boltzmann transport (51 atoms, 6 bands, 75 irreducible k-points): 3 s on 4 vCPUs (AMD EPYC).", "Together these used 1.7 vCPU-hours."]}}